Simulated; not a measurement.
{"formula": "CaFe2Cl6", "space_group": "C2/m", "property": "one free layer's structure and bands, and the energy to peel it off the crystal", "method": {"name": "r²SCAN+U+rVV10 (U = 2.5 eV on Fe), with HSE06 for the gap that is marked so", "program": "dft", "known_error": "Layers with moments or a Hubbard U are all but untested against measurement, and in our tests of r²SCAN+rVV10 on others its exfoliation energies lay within the wide scatter of measurements for three crystals and 35% under the one measurement for a fourth, the gaps of 11 monolayers were on average a fifth narrower than tunnelling spectra give on a substrate (which itself narrows them), and the ionisation energies of three dichalcogenides were within 0.15 eV of the usual values on a substrate, so that with the narrow gaps their affinities came out 0.4 to 0.6 eV too large, while wide-gap BN's ionisation energy was 1.5 eV too small. Those tests were all without HSE06."}, "notes": ["Here k is in the reciprocal vectors of the layer's cell.", "The layer's gap and levels depend on the Hubbard U, and on the program: in our tests on three such layers, two programs' gaps differed by 0.03 to 0.5 eV.", "The layer's values leave out spin–orbit coupling.", "The free layer keeps the order of spins that it has within the crystal, though the crystal as a whole is antiferromagnetic, and no other was tried.", "The shortest contact between the crystal's layers is Cl–Cl.", "The layer was relaxed with about 14 Å of vacuum between its images, keeping its symmetry, and wasn't tested for distortions or unstable vibrations. Its cell is converged to about 0.3% by its stress, with any steps made between relaxations in fixed cells.", "The space group and the ground state are the bulk crystal's, as are the sizes of the errors in the later notes, though their warnings about the method hold for the layer too.", "The remaining notes are on the crystal's structure and ground state.", "In our tests on five chlorides and bromides, the gap in r²SCAN with a U was up to 1.5 eV too narrow.", "r²SCAN+U+rVV10 can choose the wrong magnetic order, or give one to a crystal that really has none.", "With a U, an order of the d orbitals can distort a crystal far more than it really does."], "caution": "Some of these results are doubtful; see the notes after them.", "values": {"exfoliation_energy_meV_per_Å2": 11.2, "exfoliation_energy_meV_per_atom": 45, "exfoliation_energy_from_a_better_stacking_meV_per_Å2": 11.9, "layer_band_gap_eV": 2.85, "layer_gap_is_direct": true, "layer_valence_top_at": "k = (0.5, −0.5)", "layer_conduction_bottom_at": "k = (0.5, −0.5)", "layer_band_gap_hse06_eV": 3.42, "layer_ionisation_energy_eV": 7.09, "layer_electron_affinity_eV": 4.24, "layer_magnetic_order": "ferromagnetic", "layer_net_moment_μB_per_formula_unit": 8.0, "layer_thickness_between_outermost_nuclei_Å": 2.82, "layer_strain_when_freed_percent": 0.0, "layer_spacing_in_the_crystal_Å": 5.89, "shortest_contact_between_layers_Å": 3.58}, "structure": {"free_layer": {"layer_group_in_its_standard_setting": "c2/m11", "cell": {"a": 6.433, "b": 6.433, "gamma": 119.39}, "columns": ["element", "x", "y", "height_Å", "moment_within_its_sphere_μB"], "atoms": [["Ca", 0.0, 0.0, 0.0, 0.0], ["Fe", 0.3325, 0.6675, 0.0, 3.62], ["Fe", 0.6675, 0.3325, 0.0, 3.62], ["Cl", 0.3572, 0.9959, -1.41, 0.06], ["Cl", 0.9959, 0.3572, -1.41, 0.06], ["Cl", 0.6415, 0.6415, -1.404, 0.06], ["Cl", 0.3585, 0.3585, 1.404, 0.06], ["Cl", 0.0041, 0.6428, 1.41, 0.06], ["Cl", 0.6428, 0.0041, 1.41, 0.06]], "relaxed_in": "r²SCAN+U+rVV10 (U = 2.5 eV on Fe)"}, "bulk_crystal": {"cell": {"a": 6.492, "b": 11.108, "c": 5.892, "beta": 90.05}, "sites": [["Ca", "2a", 0, 0, 0], ["Fe", "4g", 0, 0.3325, 0], ["Cl", "4i", 0.3575, 0, 0.7621], ["Cl", "8j", 0.1764, 0.1802, 0.2387]], "relaxed_in": "r²SCAN+U+rVV10 (U = 2.5 eV on Fe)", "starting_structure": "a calculated one, made by putting other elements into a structure from the Materials Project or the Crystallography Open Database and relaxing it with the learned potential PET-OMat"}}, "ground_state": {"method": "r²SCAN+U+rVV10", "program": "dft", "energy_above_hull_meV_per_atom": 29, "magnetic_order": "antiferromagnetic", "kind_of_order_is_decided_in_this_method": false}, "notes_on_the_results": {"notes": ["By an estimate from runs of rigid layers, the crystal would gain 0.7 meV/Å² by sliding its layers to another stacking.", "Where the edges lie is less sure than the gap, since other valleys may come close.", "In HSE06, by the DFT code, at the same positions and without spin–orbit coupling, the layer's gap is 3.42 eV. The crystal's gap in HSE06 is 3.41 eV.", "Its electrons with a Hubbard U keep the orbitals that they fill in the crystal.", "The remaining notes are on the crystal's structure and ground state.", "The crystal's relaxation began in space group P-31m with 9 atoms in the primitive cell, and didn't keep that symmetry.", "The magnetic order is undecided, since the lowest states are too close to rank with confidence.", "The gap depends on the order: in r²SCAN+U+rVV10 and on the same k-points, another state, with a net moment of 8.0 μB per formula unit, has a gap that is 0.08 eV narrower."]}, "run_times": {"this_property": ["r²SCAN+U+rVV10 single point, 10 runs (18 atoms, 48 k-points, spin-polarised): 7 s to 1.9 min each on 16 vCPUs, summing to 8.9 min.", "r²SCAN+U+rVV10 single point, 2 runs (9 atoms, 16 k-points, spin-polarised, cell with vacuum): 65 to 74 s each on 4 vCPUs (Intel Xeon).", "r²SCAN+U+rVV10 relaxation in a fixed cell (9 atoms, 16 k-points, spin-polarised, cell with vacuum, 4 steps): 29 s on 16 vCPUs (Intel Xeon).", "r²SCAN+U+rVV10 single point with band energies (9 atoms, 16 k-points, bands at 42 k-points, spin-polarised, cell with vacuum): 54 s on 16 vCPUs (Intel Xeon).", "r²SCAN+U+rVV10 single point with band energies (9 atoms, 16 k-points, bands at 5 k-points, spin-polarised, cell with vacuum): 95 s on 4 vCPUs (Intel Xeon).", "HSE06 single point, 2 runs (spin-polarised): 14 s (9 atoms, 12 k-points, cell with vacuum) and 18 s (18 atoms, 24 k-points) on 16 vCPUs (AMD EPYC).", "Together these used 3.1 vCPU-hours."]}}